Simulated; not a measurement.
{"formula": "MoS2", "space_group": "P6_3/mmc", "property": "dielectric response", "method": {"name": "r²SCAN perturbation theory for the field, and r²SCAN+rVV10 finite displacements for the vibrations, at 0 K", "program": "dft"}, "notes": ["In our tests on crystals that have gaps under 1.5 eV and no Pb or Bi, the electronic permittivity was up to 40% off.", "The indices and the reflectance, at normal incidence, hold well below the gap and above the vibrations, and the polarisability is by Clausius and Mossotti's relation. A single permittivity is a mean over directions, and the single index and the reflectance follow from the mean electronic permittivity. The principal indices are listed lowest first, and the birefringence is their spread.", "Tensors have x along a and y in the plane of a and b, and a Born tensor is that of the atom at its site's listed position, with a row for each direction of the field.", "The listed frequencies are harmonic, at Γ and transverse, with each degenerate set given once, and a negative one is imaginary. Stability away from Γ wasn't calculated.", "The remaining notes are on the crystal's structure and ground state.", "A crystal with this formula and space group has been made, but this one began from another, predicted structure, and needn't have the same arrangement of atoms.", "The gap in r²SCAN+rVV10 is typically 20 to 30% too narrow, by our tests."], "caution": "Some of these results are doubtful; see the notes after them.", "structure": {"cell": {"a": 3.171, "c": 13.567}, "sites": [["Mo", "2c", "1/3", "2/3", 0.25], ["S", "4e", 0, 0, 0.1353]], "relaxed_in": "r²SCAN+rVV10", "starting_structure": "a calculated one from the Alexandria database"}, "values": {"static_permittivity": 10.4, "electronic_permittivity": 10.3, "ionic_permittivity": 0.08, "refractive_index": 3.22, "principal_refractive_indices": [2.038, 3.665, 3.665], "birefringence": 1.627, "reflectance_below_the_gap": 0.276, "electronic_polarisability_Å3_per_formula_unit": 10.7, "static_permittivity_tensor": [[13.5, 0, 0], [0, 13.5, 0], [0, 0, 4.16]], "electronic_permittivity_tensor": [[13.4, 0, 0], [0, 13.4, 0], [0, 0, 4.15]], "born_charges_e": [{"site": "Mo", "mean": -0.67, "tensor": [[-0.86, 0, 0], [0, -0.86, 0], [0, 0, -0.29]]}, {"site": "S", "mean": 0.34, "tensor": [[0.43, 0, 0], [0, 0.43, 0], [0, 0, 0.15]]}], "infrared_active_frequencies_cm-1": [385, 471], "permittivity_that_each_adds": [0.07, 0.0], "other_optical_frequencies_cm-1": [-20, 44, 284, 285, 385, 410, 414, 474], "highest_polar_longitudinal_frequency_cm-1": 472}, "measured": ["Measured: electronic permittivity 6.2 (single crystal, along c, oscillator fit to polarized infrared reflectance).", "Measured: electronic permittivity 6.25 (2H, along c, infrared reflectivity).", "Measured: electronic permittivity 15.2 (single crystal, in the basal plane, oscillator fit to polarized infrared reflectance).", "Measured: highest zone-centre phonon 470 cm⁻¹ (300 K, infrared reflectivity).", "Measured: refractive index 4.7 (molybdenite, at 589.3 nm).", "Measured: size of the birefringence 1.34 (layered, uniaxial, at 1550 nm, optically negative, spectroscopic ellipsometry).", "Measured: static permittivity 15.4 (2H, in the basal plane, infrared reflectivity).", "Measured: static permittivity 6.28 (2H, single crystal, along c, 298 K, derived from single-oscillator fit, infrared reflectance).", "Measured: static permittivity 6.28 (2H, along c, infrared reflectivity)."], "ground_state": {"method": "r²SCAN+rVV10", "program": "dft", "energy_above_hull_meV_per_atom": 24, "magnetic_order": "none"}, "notes_on_the_results": {"notes": ["Of the 0.08 that the ions add to the mean permittivity, 0.07 comes from the vibration at 385 cm⁻¹ (kinetic energy 60% S and 40% Mo).", "The lowest optical vibration's kinetic energy is 60% Mo and 40% S, and the highest one's 61% S and 39% Mo.", "The lowest frequency is too near zero to tell whether the crystal would distort, since for such a vibration a real one under 20 cm⁻¹ can't be told from an imaginary one.", "The structure's symmetry forbids piezoelectricity.", "The remaining notes are on the crystal's structure and ground state.", "The crystal lies 24 meV per atom above another structure of this formula, a measured one (COD 1531960) in space group P6_3/mmc too but with its atoms arranged differently."], "on_the_method": {"known_error": "In our tests against measurements, in r²SCAN, electronic permittivities over 5, in transition metals' compounds, were typically 16% too high (12 crystals), and static ones under 20 in those compounds were 13% off (10, mostly measured at room temperature)."}}, "run_times": {"this_property": ["r²SCAN+rVV10 finite-difference Γ-point phonons with their ground state (6 atoms, 162 k-points): 12 s on 16 vCPUs (AMD EPYC).", "r²SCAN DFPT permittivity and Born charges with their ground state (6 atoms, 162 k-points, further k-points of its own for the field's response): 18 s on 4 vCPUs (AMD EPYC).", "Together these used 4.4 vCPU-minutes."]}}